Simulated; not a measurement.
{"formula": "MnCoP2", "space_group": "P2_1/m", "property": "orbital make-up of the electronic states", "method": {"name": "r²SCAN, with Löwdin's projections of the states", "program": "our DFT code", "known_error": "In our tests on 61 crystals, our DFT code and VASP agreed within 0.05 eV on a centre and 1 point on a share nine times in ten, but another choice of orbitals often changes a share by 10 to 60% of itself, and typically moves a centre by 0.1 eV, or by 0.3 for an early metal's d and 0.7 for a metal's p."}, "notes": ["Our DFT code projects the states on free atoms' orbitals, made orthogonal by Löwdin's method, and our own script averages over energy, so counts and shares are approximate.", "A shell's centre is the mean energy of the middle 80% of its filled states, over all its element's atoms, and its marks are the means around their 10% and 90% points. Its count includes its share of the bonds, so a formally empty shell has one too.", "Energies are from the Fermi level, and states are counted down to −12 eV, or −17 for P 3p. A shell may have gaps between its marks, so its centre is a mean and needn't be a level. Weight in a distant band can pull a mark far out, and the centre too.", "Densities of states are of both spins, and are converged to about 5%, except beside narrow peaks and in dips. Those at the Fermi level are averaged over about 0.1 eV, so beside a steep edge they take in its tail.", "The rest of the states lies in shells that aren't named, such as most elements' outer s, or in no orbital, as between the atoms. Most metals' empty p shells aren't projected on, so their neighbours' counts and shares take in part of that weight.", "The remaining notes are on the crystal's structure and ground state.", "r²SCAN puts the magnetic metals Cr, Fe and Co too low in energy beside many of their compounds, so one that has been made can seem unstable, most of all where that element is among its competing phases.", "r²SCAN can give a metal moments that are too large, or that the real one lacks, and can choose the wrong order."], "structure": {"cell": {"a": 5.098, "b": 3.202, "c": 5.708, "beta": 90.42}, "sites": [["Mn", "2e", 0.0011, 0.25, 0.197], ["Co", "2e", 0.5006, 0.25, 0.2951], ["P", "2e", 0.1933, 0.25, 0.5714], ["P", "2e", 0.6894, 0.25, 0.9227]], "relaxed_in": "r²SCAN", "starting_structure": "a calculated one from the Open Quantum Materials Database"}, "values": {"filled_shells": {"Mn 3d": {"electrons_per_atom": 6.0, "centre_eV": -2.47, "lower_mark_eV": -5.5, "upper_mark_eV": -0.7}, "Co 3d": {"electrons_per_atom": 8.0, "centre_eV": -2.44, "lower_mark_eV": -5.0, "upper_mark_eV": -0.9}, "P 3p": {"electrons_per_atom": 3.6, "centre_eV": -5.06, "lower_mark_eV": -8.5, "upper_mark_eV": -2.4}}, "states_at_the_fermi_level_per_eV_per_atom": 0.44, "mean_states_per_eV_per_atom_in_ranges_from_the_fermi_level": {"−1.5 to 0 eV": 0.86, "−0.3 to 0 eV": 0.48, "0 to 0.3 eV": 0.37, "0 to 1.5 eV": 0.47}, "shares_at_the_fermi_level_percent": {"Mn 3d": 47, "Co 3d": 32, "P 3p": 15, "the rest": 7}, "states_at_the_fermi_level_per_eV_per_atom_of_its_element": {"Mn 3d": 0.81, "Co 3d": 0.56, "P 3p": 0.13}}, "ground_state": {"method": "r²SCAN", "program": "our DFT code", "energy_above_hull_meV_per_atom": 52, "magnetic_order": "antiferromagnetic"}, "notes_on_the_results": {"notes": ["Within 1.5 eV of the Fermi level the density of states, per eV and atom and averaged over about 0.1 eV, is highest (1.52) at −1.25 eV. It stays above half of that from −1.78 to −0.73 eV, which reaches beyond those 1.5 eV. Within 1.5 eV of the Fermi level it is lowest (0.28) at +0.45 eV."]}, "run_times": {"this_property": ["Our DFT code, r²SCAN single point with density of states (16 atoms, 275 k-points, 1,620-point k-mesh for the density of states, spin-polarised): 62 s on 16 vCPUs (AMD EPYC)."]}}